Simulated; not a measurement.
{"formula": "AgMgVO4", "space_group": "I-4", "property": "band gap", "method": {"name": "HSE06, without phonons or spin–orbit coupling, but for the values that name the coupling", "program": "dft"}, "notes": ["HSE06's band edges were sought on its k-mesh, at points where the ground state's bands lie at or near their edges, and where its own levels pointed to a narrower gap. So a place that symmetry doesn't fix is usually taken from those bands, and is only rough.", "Coordinates of k are in the reciprocal axes of the conventional cell."], "caution": "The crystal's structure or ground state is in some doubt; see the notes after the results.", "values": {"band_gap_eV": 4.13, "gap_type": "indirect", "valence_top_at": "near k = (0.27, 0.18, 1)", "conduction_bottom_at": "zone-boundary point k = (0, 0, 1)", "least_direct_gap_eV": 4.18, "least_direct_gap_at": "zone-boundary point k = (0, 0, 1)", "band_gap_with_spin_orbit_eV": 4.07}, "structure": {"cell": {"a": 5.138, "c": 8.189}, "sites": [["Ag", "2a", 0, 0, 0], ["Mg", "2b", 0, 0, 0.5], ["V", "2c", 0, 0.5, 0.25], ["O", "8g", 0.157, 0.2772, 0.3706]], "relaxed_in": "r²SCAN", "starting_structure": "a calculated one from the Alexandria database"}, "ground_state": {"method": "r²SCAN", "program": "dft", "energy_above_hull_meV_per_atom": 62, "band_gap_eV": 2.84, "magnetic_order": "none"}, "notes_on_the_results": {"notes": ["The gap with spin–orbit coupling is HSE06's, less the 0.06 eV that the coupling takes from the gap in r²SCAN on this structure.", "The remaining notes are on the crystal's structure and ground state.", "Another structure of this formula, one from the Materials Project in space group Pnma, lies 51 meV per atom below the crystal."], "on_the_method": {"known_error": "In our tests on 35 oxides of early transition metals to which it gave over 4 eV, HSE06's gap was always wider than the measured one, mostly an edge of absorption, by 1.0 eV on average."}}, "run_times": {"this_property": ["HSE06 single point with band energies (7 atoms, 5×5×5 k-mesh, bands at 6 k-points): 13 s on 16 vCPUs (AMD EPYC).", "r²SCAN+SOC single point with band energies (7 atoms, 5×5×5 k-mesh, with a search for the band edges over many further k-points): 10 s on 16 vCPUs (AMD EPYC).", "Together these used 6.1 vCPU-minutes.", "Of these, the runs added for a study of the band edges with spin–orbit coupling (methods run: r²SCAN+SOC) used 2.7 vCPU-minutes.", "A calculation may also rest on runs that weren't added for it."]}}